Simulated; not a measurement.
{"formula": "IrSCl", "space_group": "P3m1", "property": "refractive index and optical absorption", "method": {"name": "r²SCAN with spin–orbit coupling, by independent particles, with the shift that would give HSE06's gap without the coupling, and without excitons, local fields or phonons", "program": "dft", "known_error": "In our tests it missed 15 measured gaps of compounds of Tl, Pb or Bi by 0.4 eV on average, mostly too low, and eight refractive indices were 4% too high."}, "notes": ["Each transition is smeared by 0.1 eV, which limits how well an onset is placed.", "Local fields would lower the index and the absorption most for light polarised perpendicular to its layers. In our tests on four layered semiconductors, that index less the one within the layers was 0.2 to 0.6 too high, so a large birefringence may be half the real one, and a small one many times too small or of the wrong sign.", "If this gap lies between the filled and the empty d levels of Ir, excitations within that shell can absorb light far below it.", "The onsets share the error of HSE06's gap. We have no test on such crystals, and in our tests on nine compounds of Pd, Pt or Ir without moments, none an oxide, fluoride or chloride, HSE06 missed the measured gap by 0.3 eV on average, either way.", "The remaining notes are on the crystal's structure and ground state.", "In our tests on compounds of Rh, Ir, Pd, Pt or Au with oxygen or a halogen, the gap in r²SCAN+rVV10 was typically 30 to 50% narrower than HSE06's, which may itself be too wide.", "With spin–orbit coupling a gap in r²SCAN+rVV10 is usually too narrow, so it needn't be nearer the real one than the gap without."], "values": {"refractive_index_at_long_wavelengths": 2.84, "electronic_permittivity": 8.08, "refractive_index_at_589_nm": 3.18, "refractive_index_at_589_nm_by_polarisation": {"across c": 3.41, "along c": 2.66}, "birefringence_at_long_wavelengths": 0.583, "birefringence_at_589_nm": 0.744, "abbe_number": null, "onset_of_direct_absorption_at_1_per_μm_eV": 2.4, "onset_above_band_gap_eV": 0.12, "onset_of_direct_absorption_at_10_per_μm_eV": 2.68, "direct_absorption_at_589_nm_per_μm": 0, "efficiency_of_an_ideal_solar_cell_0.5_μm_thick_by_direct_absorption_percent": 13.4}, "structure": {"cell": {"a": 3.432, "c": 5.72}, "sites": [["Ir", "1a", 0, 0, 0], ["S", "1b", "1/3", "2/3", 0.2011], ["Cl", "1c", "2/3", "1/3", 0.7265]], "relaxed_in": "r²SCAN+rVV10", "starting_structure": "a calculated one from the Alexandria database"}, "ground_state": {"method": "r²SCAN+rVV10", "program": "dft", "energy_above_hull_meV_per_atom": 47, "magnetic_order": "none"}, "notes_on_the_results": {"notes": ["Every transition is moved up by 0.82 eV, which without the coupling would make the least direct gap 2.87 eV, as in HSE06. The coupling narrows r²SCAN's least direct gap by 0.47 eV, to 1.57 eV, which the shift makes 2.40 eV. It narrows r²SCAN's band gap by 0.40 eV, and the same change turns the 2.68 eV in HSE06 into 2.28 eV.", "The polarisations' onsets lie close together: their spread, from where one reaches 1 per μm to where all do, is 0.01 eV.", "Up to 9 eV, the mean ε₂, smoothed by 0.1 eV, has peaks of 11 at 3.7 eV, 10 at 4.6 eV and 9.3 at 7.1 eV.", "The mean index rises by 0.4664 from 656 to 486 nm, for an Abbe number of 4.7, which doesn't count, since the crystal absorbs at or near those wavelengths.", "Sunlight (AM1.5G) offers 9.3 mA/cm² above the band gap of 2.28 eV, of which a film 500 nm thick on a mirror, with no reflection at its front, absorbs 7.4 by direct transitions. With only the radiative loss of a perfect absorber with that gap, a film's efficiency would be 13.4%.", "Without the coupling, by the same functional and shift, absorption would reach 1 per μm at 2.87 eV, which is 0.19 eV above its band gap of 2.68 eV; the index at 589 nm would be 3.12; the Abbe number would be 6.8; a film's efficiency would be 5.7%.", "The remaining notes are on the crystal's structure and ground state.", "The crystal's relaxation began in space group Cm with 3 atoms in the primitive cell, and ended within 0.03 Å of the higher symmetry of space group P3m1."]}, "run_times": {"this_property": ["r²SCAN single point, 2 runs (3 atoms): 6 s (180 k-points) and 13 s (640 k-points) on 4 vCPUs (Intel Xeon).", "r²SCAN single point with band energies, 2 runs (3 atoms, 180 k-points): 8 s (bands at 68 k-points) and 15 s (bands at 244 k-points) on 4 vCPUs (Intel Xeon).", "HSE06 single point with band energies (3 atoms, 180 k-points, bands at 9 k-points): 19 s on 16 vCPUs (Intel Xeon).", "r²SCAN+SOC single point with band energies (3 atoms, 180 k-points, with a search for the band edges over many further k-points): 30 s on 4 vCPUs (Intel Xeon).", "r²SCAN+SOC single point with independent-particle optics (3 atoms, 405 k-points, 25,920-point k-mesh for the optics, 66 bands): 7.5 min on 16 vCPUs (Intel Xeon).", "r²SCAN single point with independent-particle optics (3 atoms, 405 k-points, 25,920-point k-mesh for the optics, 33 bands): 1.8 min on 16 vCPUs (Intel Xeon).", "r²SCAN single point with independent-particle optics (3 atoms, 288 k-points, 144-point k-mesh for the optics, 33 bands, k·p interpolation between the k-points): 30 s on 4 vCPUs (Intel Xeon).", "Together these used 2.7 vCPU-hours."]}}